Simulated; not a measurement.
{"material": "amorphous Al₈₆Y₁₄ oxide", "family": "amorphous high-κ oxides", "design": {"base": "Al", "second": "Y", "second_percent": 14, "third": null, "third_percent": 0, "fourth": null, "fourth_percent": 0, "nitrogen": 0}, "nominal_atomic_percent": {"Al": 34.4, "O": 60.0, "Y": 5.6}, "method": "One cell of this glass, which learned potentials quenched from the melt and DFT then relaxed. One cell's values scatter about the glass's. Springs kept the hot anions from pairing. So fast a quench leaves more disorder than a real glass has, and the composition may really crystallise or unmix. VASP then calculated the cells in r²SCAN+rVV10 at one k-point, without spin. A cell counts as relaxed if no force is over 0.15 eV/Å. A learned potential proposes how the ions follow a strain or a field, and directions in which it slides are pinned. That can leave one cell's modulus a fifth too high. The moduli are Voigt's averages, an upper bound. Neighbours are counted within 1.32 times the cation's usual distance to its three nearest anions, and their means are over the cations. The mean bond length averages each kind of bond's median. The formation energy is from the elements' crystals and molecules, whose runs had their own cutoff and k-meshes, with no correction. The electrons' responses are plain r²SCAN's. The spectrum is of independent electrons on a finer mesh, with the empty bands raised by HSE06's shift. Tauc's line is fitted where α is 30,000 to 200,000 per cm, and no gap is given where it ends well below the cells' lowest transitions. The index is at 633 nm, from ε∞ in a finite field, with that spectrum's dispersion.", "check_against_measurements": {"summary": "Against measurements on dense films and bulk glasses of oxides and oxynitrides, this method's mean error, and its root-mean-square error in a change, were: density 1% low and 5% (45 cases); Young's modulus 18% low and 21% (29 cases); index 1% high and 3% (34 cases); dielectric constant κ 3% low and 37% (76 cases); Tauc gap 13% low and 23% (31 cases, and 1 with no value). Over amorphous materials of all sorts, they were 1% high and 2% for 50 bond lengths, and 1% high and 13% for 53 coordination numbers. No formation energy or thermal conductivity was compared.", "properties": {"density": {"bar": "met", "least_change_taken_as_resolved": "12%"}, "Young's modulus": {"bar": "missed, with an error in a change of 21% (23% among films), against a bar of 11% and 64% for predicting no change", "least_change_taken_as_resolved": "26%"}, "refractive index": {"bar": "missed, with an error in a change of 4.1% among films, against a bar of 3.5% and 19% for predicting no change", "least_change_taken_as_resolved": "7%"}, "dielectric constant κ": {"bar": "missed, with an error in a change of 37% (45% among films), against a bar of 15% and 90% for predicting no change", "least_change_taken_as_resolved": "57%"}, "Tauc gap": {"bar": "missed, with an error in a change of 23%, against a bar of 9% and 39% for predicting no change", "least_change_taken_as_resolved": "26%"}, "mean bond length": {"bar": "missed, with an error in a change of 2.7% among films, against a bar of 2% and 22% for predicting no change", "least_change_taken_as_resolved": "4%"}, "mean coordination number": {"bar": "missed, with an error in a change of 13% (15% among films), against a bar of 10% and 69% for predicting no change", "least_change_taken_as_resolved": "17%"}}}, "atoms_in_the_cell": {"Al": 35, "O": 60, "Y": 5}, "density_g_per_cm3": 3.339, "youngs_modulus_gpa": 118.863, "mean_coordination": 4.55, "mean_bond_length_angstrom": 1.871, "formation_energy_ev_per_atom": -3.3, "static_dielectric_constant": 9.321, "refractive_index": 1.701, "tauc_gap_ev": 5.772, "bulk_modulus_gpa": 102.915, "shear_modulus_gpa": 45.454, "electronic_dielectric_constant": 2.845, "hse06_gap_between_levels_at_gamma_ev": 5.448, "failures": [], "structure_from_the_learned_potential": {"cubic_cell_side_angstrom": 10.535, "positions_angstrom": {"Al": [[4.223, 4.315, 2.11], [9.469, 10.192, 9.664], [6.648, 9.915, 10.348], [4.362, 8.307, 8.834], [3.136, 3.256, 4.739], [9.726, 6.897, 9.041], [4.108, 3.578, 9.704], [5.817, 6.096, 0.535], [7.748, 2.706, 5.683], [5.845, 0.209, 5.219], [10.508, 10.276, 4.436], [8.013, 8.241, 5.277], [9.622, 0.116, 6.905], [8.464, 7.785, 0.935], [1.785, 7.42, 7.474], [2.25, 4.113, 7.156], [6.92, 1.981, 10.304], [5.563, 6.567, 3.936], [0.901, 2.062, 8.757], [7.173, 8.995, 7.603], [5.409, 3.05, 6.97], [8.92, 3.722, 3.384], [2.549, 6.23, 3.576], [3.876, 8.242, 5.708], [7.49, 4.586, 8.388], [6.035, 6.416, 6.94], [6.304, 2.156, 2.845], [4.037, 1.023, 9.293], [1.946, 2.706, 0.853], [0.064, 2.568, 5.934], [0.686, 9.195, 1.727], [6.248, 9.317, 2.748], [10.295, 1.291, 1.993], [9.921, 6.611, 3.283], [3.576, 8.193, 1.326]], "O": [[0.608, 0.751, 5.832], [6.193, 8.851, 9.038], [3.392, 2.132, 0.023], [6.697, 8.044, 3.881], [0.894, 6.248, 4.071], [5.136, 2.528, 8.663], [4.342, 9.863, 5.249], [10.269, 10.437, 0.819], [0.564, 2.803, 10.307], [3.881, 7.214, 4.312], [6.056, 1.771, 5.933], [9.439, 3.755, 5.117], [5.399, 5.834, 2.335], [3.882, 3.64, 6.368], [0.057, 6.022, 10.335], [4.63, 2.673, 2.743], [8.969, 1.693, 6.413], [8.973, 5.486, 8.277], [6.928, 9.663, 5.991], [6.227, 0.421, 3.468], [3.167, 1.507, 4.718], [4.587, 9.222, 2.284], [4.756, 7.656, 7.136], [2.286, 8.63, 6.325], [9.881, 7.927, 2.066], [7.044, 3.79, 6.887], [2.706, 7.544, 8.94], [2.265, 9.28, 0.968], [2.85, 4.418, 8.862], [1.538, 1.585, 2.104], [9.084, 5.264, 2.549], [7.388, 3.001, 3.958], [9.21, 8.353, 9.977], [4.961, 4.541, 0.339], [7.177, 9.018, 1.273], [1.239, 9.64, 3.388], [2.653, 6.825, 1.91], [3.904, 10.016, 8.458], [9.72, 2.929, 2.038], [1.84, 5.802, 6.785], [0.044, 0.532, 8.511], [0.063, 7.476, 7.666], [2.581, 4.254, 1.264], [7.516, 7.436, 6.867], [2.561, 1.671, 8.221], [5.935, 5.738, 5.368], [9.55, 0.726, 3.434], [9.024, 6.895, 4.746], [9.449, 9.397, 5.525], [0.518, 3.301, 7.556], [7.779, 3.354, 9.574], [1.529, 3.498, 5.424], [8.604, 9.811, 8.049], [7.578, 6.326, 0.475], [7.975, 0.534, 10.128], [5.514, 0.699, 10.387], [7.062, 2.538, 1.377], [4.635, 7.446, 0.053], [6.051, 5.581, 8.494], [3.365, 4.668, 3.699]], "Y": [[2.687, 0.287, 6.543], [2.189, 5.934, 10.393], [9.273, 4.313, 0.417], [3.186, 0.399, 2.888], [10.236, 5.701, 6.167]]}}, "structure_relaxed_by_dft": {"cubic_cell_side_angstrom": 10.531, "positions_angstrom": {"Al": [[4.236, 4.302, 2.099], [9.474, 10.18, 9.66], [6.652, 9.909, 10.342], [4.366, 8.299, 8.827], [3.117, 3.272, 4.761], [9.707, 6.892, 9.047], [4.087, 3.573, 9.711], [5.816, 6.088, 0.524], [7.738, 2.708, 5.694], [5.837, 0.215, 5.214], [10.509, 10.269, 4.43], [8.008, 8.251, 5.269], [9.618, 0.114, 6.905], [8.463, 7.778, 0.943], [1.78, 7.417, 7.473], [2.231, 4.116, 7.167], [6.944, 1.973, 10.313], [5.571, 6.56, 3.925], [0.9, 2.056, 8.759], [7.17, 8.992, 7.598], [5.39, 3.059, 6.97], [8.916, 3.733, 3.401], [2.555, 6.218, 3.573], [3.871, 8.239, 5.697], [7.482, 4.584, 8.389], [6.036, 6.411, 6.93], [6.327, 2.151, 2.834], [4.038, 1.024, 9.287], [1.94, 2.702, 0.859], [0.05, 2.574, 5.947], [0.694, 9.198, 1.723], [6.245, 9.317, 2.74], [10.289, 1.294, 1.99], [9.924, 6.613, 3.283], [3.574, 8.19, 1.316]], "O": [[0.604, 0.76, 5.823], [6.19, 8.85, 9.031], [3.378, 2.113, 0.025], [6.693, 8.046, 3.877], [0.898, 6.232, 4.064], [5.1, 2.529, 8.648], [4.336, 9.857, 5.23], [10.279, 10.441, 0.811], [0.554, 2.787, 10.314], [3.886, 7.194, 4.312], [6.04, 1.774, 5.936], [9.423, 3.764, 5.133], [5.401, 5.827, 2.327], [3.867, 3.667, 6.376], [0.031, 6.001, 10.337], [4.656, 2.65, 2.687], [8.96, 1.694, 6.422], [8.957, 5.492, 8.258], [6.92, 9.664, 5.988], [6.229, 0.423, 3.462], [3.197, 1.526, 4.721], [4.584, 9.226, 2.271], [4.757, 7.654, 7.122], [2.282, 8.626, 6.32], [9.887, 7.928, 2.063], [7.027, 3.787, 6.894], [2.716, 7.528, 8.93], [2.258, 9.258, 0.938], [2.828, 4.415, 8.869], [1.538, 1.583, 2.113], [9.059, 5.275, 2.563], [7.388, 2.994, 3.967], [9.207, 8.349, 9.983], [4.976, 4.524, 0.333], [7.179, 9.015, 1.273], [1.25, 9.644, 3.383], [2.663, 6.816, 1.91], [3.903, 10.011, 8.457], [9.756, 2.948, 2.077], [1.824, 5.801, 6.783], [0.052, 0.522, 8.504], [0.062, 7.478, 7.684], [2.599, 4.248, 1.245], [7.51, 7.436, 6.854], [2.554, 1.671, 8.212], [5.947, 5.733, 5.357], [9.535, 0.7, 3.417], [9.024, 6.912, 4.741], [9.444, 9.402, 5.522], [0.51, 3.298, 7.569], [7.773, 3.345, 9.562], [1.513, 3.491, 5.433], [8.6, 9.805, 8.049], [7.577, 6.323, 0.465], [7.986, 0.527, 10.134], [5.528, 0.713, 10.379], [7.127, 2.544, 1.384], [4.645, 7.445, 0.052], [6.046, 5.585, 8.489], [3.365, 4.647, 3.686]], "Y": [[2.683, 0.287, 6.538], [2.166, 5.938, 10.392], [9.245, 4.297, 0.44], [3.215, 0.431, 2.887], [10.205, 5.72, 6.177]]}}, "run_times": ["melt and quench on the learned potential PET-MAD-S 1.6 (with VASP's single points, to correct its pressure), 6 runs (100 atoms): 3,550 to 8,076 s each on 4 vCPUs (AMD EPYC, Intel Xeon).", "r²SCAN+rVV10 relaxation in VASP, 6 runs (100 atoms): 163 to 367 s each on 16 vCPUs (AMD EPYC, Intel Xeon).", "r²SCAN response to a field in VASP, 4 runs (100 atoms): 595 to 1,745 s each on 16 vCPUs (AMD EPYC, Intel Xeon).", "r²SCAN+rVV10 force constants in VASP, 4 runs (100 atoms): 373 to 414 s each on 16 vCPUs (Intel Xeon).", "r²SCAN+rVV10 elastic constants in VASP, 6 runs (100 atoms): 603 to 1,161 s each on 16 vCPUs (AMD EPYC, Intel Xeon).", "HSE06 levels in VASP, 4 runs (100 atoms): 137 to 264 s each on 16 vCPUs (AMD EPYC).", "r²SCAN optical spectrum in VASP, 4 runs (100 atoms): 393 to 775 s each on 16 vCPUs (AMD EPYC, Intel Xeon)."]}